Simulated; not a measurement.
{"formula": "SrPd2SnBi", "space_group": "P4/nmm", "property": "electric field gradients and quadrupole couplings", "method": {"name": "r²SCAN", "program": "our DFT code", "known_error": "In our tests on 74 crystals, 83 quadrupole couplings of various elements lay typically 10% from the measured ones, and within 25% four times in five, though small ones can be far off."}, "notes": ["The gradients are for atoms at rest. Vzz is the tensor's principal value of largest size. A coupling is the size of eQVzz/h, for the isotope's tabulated quadrupole moment Q (Stone, IAEA, INDC(NDS)-0833, 2021, and for Bi arXiv:2503.19488). A site's number counts its element's sites in the structure's order. The gradients are calculated with harder PAW data than usual, which can change the gradients at elements other than Bi by about a tenth.", "Spin–orbit coupling is left out, which can move the gradients at and beside Sn and Bi. In our tests it moved some heavy elements' by next to nothing, and Bi's in Bi₂Se₃ by over half."], "caution": "Some of these results are doubtful; see the notes after them.", "structure": {"origin_choice": 2, "cell": {"a": 4.701, "c": 10.969}, "sites": [["Sr", "2c", 0.25, 0.25, 0.2446], ["Pd", "2a", 0.75, 0.25, 0], ["Pd", "2c", 0.25, 0.25, 0.6193], ["Sn", "2b", 0.75, 0.25, 0.5], ["Bi", "2c", 0.25, 0.25, 0.8687]], "relaxed_in": "r²SCAN", "starting_structure": "a calculated one from the Open Quantum Materials Database"}, "values": {"sites": {"Sr": {"Vzz_1e21_V_per_m2": 0.42, "asymmetry": 0.0, "isotope": "87Sr", "quadrupole_coupling_size_MHz": 3.08, "highest_NQR_line_MHz": 0.513}, "Pd1": {"Vzz_1e21_V_per_m2": 1.9, "asymmetry": 0.0, "isotope": "105Pd", "quadrupole_coupling_size_MHz": 30.3, "highest_NQR_line_MHz": 9.1}, "Pd2": {"Vzz_1e21_V_per_m2": null}, "Sn": {"Vzz_1e21_V_per_m2": -11.3, "asymmetry": 0.0}, "Bi": {"Vzz_1e21_V_per_m2": 14.6, "asymmetry": 0.0, "Vzz_axis": "along c (towards a neighbouring Pd)", "isotope": "209Bi", "quadrupole_coupling_size_MHz": 149, "highest_NQR_line_MHz": 24.8}}}, "ground_state": {"method": "r²SCAN", "program": "our DFT code", "energy_above_hull_meV_per_atom": 38, "magnetic_order": "none"}, "notes_on_the_results": {"notes": ["In 10²¹ V/m², Vzz comes out as −0.06 (asymmetry 0.00) at Pd2. That isn't given as a value, since it changes much with the k-points.", "By Löwdin's projections, Bi's p orbital along the axis of Vzz holds 1.09 electrons, and the two across it 1.19 each on average. These counts move charge from anions to cations, so they compare only between sites with like neighbours, and to about 0.03 electron. In our tests an imbalance of under 0.2 electron followed the gradient poorly.", "The gradient at Pd1 is what is left of large parts that cancel. In our repeats of gradients over 0.3 × 10²¹ V/m² that passed our other checks, our DFT code's and VASP's sizes differed by over a quarter at 3 of 36 sites of Pd and 12 of 55 of Pt.", "At Sr, Pd1 and Sn, a coarser mesh of k-points may change the gradient by up to a quarter, or by 0.04 × 10²¹ V/m² where it is small."]}, "run_times": {"this_property": ["Our DFT code, r²SCAN single point with electric field gradients, 2 runs (10 atoms, 800 eV cutoff): 29 s (768 k-points) and 56 s (1,620 k-points) on 16 vCPUs (AMD EPYC).", "Our DFT code, r²SCAN single point (10 atoms, 384 k-points): 33 s on 4 vCPUs (AMD EPYC).", "Together these used 25 vCPU-minutes."]}}